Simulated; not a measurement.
{"formula": "Ba5MgIn2", "space_group": "I4/mcm", "property": "orbital make-up of the electronic states", "method": {"name": "r²SCAN, with Löwdin's projections of the states", "program": "our DFT code", "known_error": "In our tests on 61 crystals, our DFT code and VASP agreed within 0.05 eV on a centre and 1 point on a share nine times in ten, but another choice of orbitals often changes a share by 10 to 60% of itself, and typically moves a centre by 0.1 eV, or by 0.3 for an early metal's d and 0.7 for a metal's p."}, "notes": ["Our DFT code projects the states on free atoms' orbitals, made orthogonal by Löwdin's method, and our own script averages over energy, so counts and shares are approximate.", "A shell's centre is the mean energy of the middle 80% of its filled states, over all its element's atoms, and its marks are the means around their 10% and 90% points. Its count includes its share of the bonds, so a formally empty shell has one too.", "Energies are from the Fermi level, and states are counted down to −17 eV. A shell may have gaps between its marks, so its centre is a mean and needn't be a level. Weight in a distant band can pull a mark far out, and the centre too.", "Densities of states are of both spins, and are converged to about 5%, except beside narrow peaks and in dips. Those at the Fermi level are averaged over about 0.1 eV, so beside a steep edge they take in its tail.", "The rest of the states lies in shells that aren't named, such as most elements' outer s, or in no orbital, as between the atoms. Most metals' empty p shells aren't projected on, so their neighbours' counts and shares take in part of that weight.", "The empty d shell of Ba is projected on for the shares, and not for the counts.", "The d shell of Ba is wide enough to take in part of the neighbours' states, so its weight at the Fermi level can be too high.", "These states are calculated without spin–orbit coupling, which would split Ba 5p and In 5p."], "caution": "The crystal's structure or ground state is in some doubt; see the notes after the results.", "structure": {"cell": {"a": 9.592, "c": 16.682}, "sites": [["Ba", "4c", 0, 0, 0], ["Ba", "16l", 0.1719, 0.6719, 0.1378], ["Mg", "4a", 0, 0, 0.25], ["In", "8h", 0.3843, 0.8843, 0]], "relaxed_in": "r²SCAN", "starting_structure": "a calculated one from the Alexandria database"}, "values": {"filled_shells": {"Ba 5p": {"electrons_per_atom": 6.0, "centre_eV": -14.46, "lower_mark_eV": -14.7, "upper_mark_eV": -14.2}, "In 5s": {"electrons_per_atom": 1.6, "centre_eV": -4.94, "lower_mark_eV": -5.9, "upper_mark_eV": -3.2}, "In 5p": {"electrons_per_atom": 3.1, "centre_eV": -0.87, "lower_mark_eV": -4.2, "upper_mark_eV": -0.2}}, "states_at_the_fermi_level_per_eV_per_atom": 0.79, "mean_states_per_eV_per_atom_in_ranges_from_the_fermi_level": {"−1.5 to 0 eV": 0.88, "−0.3 to 0 eV": 1.02, "0 to 0.3 eV": 0.87, "0 to 1.5 eV": 1.28}, "shares_at_the_fermi_level_percent": {"Ba 5d": 55, "In 5p": 30, "In 5s": 1, "the rest": 15}, "states_at_the_fermi_level_per_eV_per_atom_of_its_element": {"Ba 5d": 0.69, "In 5s": 0.019, "In 5p": 0.95}}, "ground_state": {"method": "r²SCAN", "program": "our DFT code", "energy_above_hull_meV_per_atom": 53, "magnetic_order": "antiferromagnetic", "kind_of_order_is_decided_in_this_method": false}, "notes_on_the_results": {"notes": ["Within 1.5 eV of the Fermi level the density of states, per eV and atom and averaged over about 0.1 eV, is highest (1.98) at +1.10 eV. Within 1.5 eV of the Fermi level it is lowest (0.54) at −0.90 eV.", "The remaining notes are on the crystal's structure and ground state.", "The magnetic order is undecided, since the lowest states are too close to rank with confidence. DFT often gives a metal weak moments that the real one lacks, so this one's may not be real.", "In its magnetic order, a distortion strains the crystal by up to 0.9% and shifts atoms by up to 0.05 Å, which is averaged out in the structure that is given."]}, "run_times": {"this_property": ["Our DFT code, r²SCAN single point with density of states, with its SCF unconverged, 2 runs (32 atoms, 60 k-points, 224-point k-mesh for the density of states, spin-polarised): 14 to 16 min each on 16 vCPUs (AMD EPYC).", "Our DFT code, r²SCAN single point with density of states, 2 runs (32 atoms, 60 k-points, 224-point k-mesh for the density of states, spin-polarised): 26 to 28 min each on 32 vCPUs (AMD EPYC).", "Together these used 37 vCPU-hours.", "Of these, the runs added for the analysis of the shells (methods run: r²SCAN) used 18 vCPU-hours.", "Of these, the runs added for the analysis of the Fermi level (methods run: r²SCAN) used 19 vCPU-hours.", "A calculation may also rest on runs that weren't added for it."]}}